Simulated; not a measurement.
{"formula": "SrZnMnSe3", "space_group": "Cmcm", "property": "electric field gradients and quadrupole couplings", "method": {"name": "r²SCAN", "program": "dft", "known_error": "In our tests on 74 crystals, none a known magnet or with a U, 83 quadrupole couplings lay typically 10% from the measured ones, but small ones can be far off, and in four salts with nearly degenerate d orbitals Fe's Mössbauer splittings were mostly 1.6 to 3 times too large."}, "notes": ["The gradients are for atoms at rest. Vzz is the tensor's principal value of largest size. A coupling is the size of eQVzz/h, for the isotope's tabulated quadrupole moment Q (Stone, IAEA, INDC(NDS)-0833, 2021). A site's number counts its element's sites in the structure's order.", "The gradients are those of the magnetic state, whose order, uneven filling of the orbitals or slight distortion can give a site a gradient or an asymmetry that the structure's symmetry forbids. Where it makes a site's atoms differ, the largest is given. An NQR line leaves out the hyperfine field of that order, which would split it.", "The remaining notes are on the crystal's structure and ground state.", "r²SCAN can choose the wrong magnetic order, or give one to a crystal that really has none."], "caution": "Some of these results are doubtful; see the notes after them.", "values": {"sites": {"Sr": {"Vzz_1e21_V_per_m2": -2.14, "asymmetry": 0.02, "isotope": "87Sr", "quadrupole_coupling_size_MHz": 15.8, "highest_NQR_line_MHz": 2.64}, "Zn": {"Vzz_1e21_V_per_m2": 2.3, "asymmetry": 0.98, "isotope": "67Zn", "quadrupole_coupling_size_MHz": 6.79, "highest_NQR_line_MHz": 1.8}, "Mn": {"Vzz_1e21_V_per_m2": 1.78, "asymmetry": 0.16, "Vzz_axis": "at 83° to its shortest bond (to Se)", "isotope": "55Mn", "quadrupole_coupling_size_MHz": 14.2, "highest_NQR_line_MHz": 4.24}, "Se1": {"Vzz_1e21_V_per_m2": 7.99, "asymmetry": 0.75}, "Se2": {"Vzz_1e21_V_per_m2": 9.06, "asymmetry": 0.36}}}, "structure": {"cell": {"a": 4.03, "b": 13.583, "c": 10.406}, "sites": [["Sr", "4c", 0, 0.2429, 0.25], ["Zn", "4c", 0, 0.5263, 0.25], ["Mn", "4a", 0, 0, 0], ["Se", "4c", 0, 0.9203, 0.25], ["Se", "8f", 0, 0.3688, 0.5616]], "relaxed_in": "r²SCAN", "starting_structure": "a calculated one from the Open Quantum Materials Database"}, "ground_state": {"method": "r²SCAN", "program": "dft", "energy_above_hull_meV_per_atom": 86, "magnetic_order": "antiferromagnetic"}, "notes_on_the_results": {"notes": ["By Löwdin's projections, Mn's d orbitals hold 5.34 electrons, and dxy + dx²−y² − (dxz + dyz)/2 − dz² is +0.01, with z along the axis of Vzz. These counts move charge from anions to cations, so they compare only between sites with like neighbours, and to about 0.03 electron. A positive imbalance makes Vzz more positive, but uneven p orbitals, which aren't counted, often outweigh it.", "Where the asymmetry is near 1, Vzz's sign and axis say little.", "The remaining notes are on the crystal's structure and ground state.", "Without a U, the gap in r²SCAN of a compound with moments on an open d shell can be several times too narrow."]}, "run_times": {"this_property": ["r²SCAN single point with electric field gradients (24 atoms, 72 k-points, spin-polarised): 22 s on 16 vCPUs (AMD EPYC).", "r²SCAN single point (24 atoms, 72 k-points, spin-polarised): 49 s on 16 vCPUs (AMD EPYC).", "Together these used 19 vCPU-minutes."]}}